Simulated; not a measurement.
{"formula": "Cs2N2F", "space_group": "C2/m", "property": "relaxed structure and formation energy", "method": {"name": "r²SCAN+rVV10", "program": "dft"}, "notes": ["A learned potential took the relaxation's first steps, and DFT finished it. No distortion of lower symmetry was looked for, except any that an order of spins or orbitals brings, so the crystal may be unstable against one.", "The formation energy is relative to bcc Cs, N₂ molecules and F₂ molecules.", "Our list of phases has no other structure of this formula, so none was compared.", "Its gap is called direct or indirect in the zone of the magnetic cell, which is twice as large as the crystal's primitive cell and folds its bands.", "r²SCAN+rVV10 can choose the wrong magnetic order, or give one to a crystal that really has none."], "caution": "Some of these results are doubtful; see the notes after them.", "values": {"formation_energy_eV_per_atom": -1.324, "energy_above_hull_meV_per_atom": 21, "cohesive_energy_eV_per_atom": 3.73, "band_gap_eV": 0.15, "gap_is_direct": false, "least_direct_gap_eV": 0.28, "density_g_per_cm3": 4.13, "volume_Å3_per_atom": 25.17, "magnetic_order": "antiferromagnetic", "kind_of_order_is_decided_in_this_method": true, "net_moment_μB_per_formula_unit": 0.0, "dimensions_of_bonding": 3, "is_polar": false, "nearest_neighbours_Å": {"N–N": 1.16, "Cs–F": 2.96}, "neighbours": {"Cs": "3 F (2 at 2.96 and 1 at 3.07 Å) and 5 N (1 at 3.04, 2 at 3.23 and 2 at 3.32 Å)", "N": "1 N at 1.16 Å and 5 Cs (1 at 3.04, 2 at 3.23 and 2 at 3.32 Å)", "F": "6 Cs (4 at 2.96 and 2 at 3.07 Å)"}, "lowest_mixture_of_other_formulas": [{"formula": "CsN2", "space_group": "Immm", "share_of_atoms": 0.6, "formation_energy_eV_per_atom": -0.296, "structure_is_from": "our own calculations"}, {"formula": "CsF", "space_group": "Fm-3m", "share_of_atoms": 0.4, "formation_energy_eV_per_atom": -2.919, "structure_is_from": "the Materials Project"}], "energy_above_that_mixture_meV_per_atom": 21}, "structure": {"cell": {"a": 7.74, "b": 4.204, "c": 8.35, "beta": 112.14}, "sites": [["Cs", "4i", 0.2483, 0, 0.7873], ["N", "4i", 0.451, 0, 0.5382], ["F", "2a", 0, 0, 0]], "relaxed_in": "r²SCAN+rVV10", "before_relaxation": {"source": "a calculated one from the Alexandria database", "space_group": "C2/m", "cell": {"a": 7.951, "b": 4.335, "c": 8.543, "beta": 112.16}, "sites": [["Cs", "4i", 0.2551, 0, 0.7841], ["N", "4i", 0.4568, 0, 0.5426], ["F", "2a", 0, 0, 0]]}}, "notes_on_the_results": {"notes": ["The hull is built from a list of measured and predicted phases of these elements, in the same method. Most of those were relaxed by a learned potential and then loosely by DFT, which in a few left the potential's cell as it was. Unlike the crystal, the competing phases and elements weren't searched for opposed orders of spins that no one atom holds, which could lower some of them.", "The relaxed crystal is itself among the listed phases, one from Alexandria.", "Each spin is spread over several atoms or lies between them. The spin density's absolute value adds up to 0.76 μB per formula unit, and the moments within atomic spheres, without their signs, to 0.21. The state that counts as parallel spins has a net moment of 0.58 μB per formula unit.", "In its magnetic order, a distortion strains the crystal by up to 1.0%, which is averaged out in the structure that is given.", "In r²SCAN+rVV10, a gap as narrow as this crystal's is often half the real one, or less."], "on_the_method": {"known_error": "On compounds with a large volume per atom in our tests, it missed measured formation enthalpies by 0.06 eV per atom and volumes by 1.7% on average. Its competing phases and elements may have used any of our builds. Put on one zero, their energies agreed within 0.13 meV per atom in nine of ten, but about one magnetic run in fifty ended in another state."}}, "run_times": {"relaxation_and_ground_state": ["The learned potential PET-MAD, first guess at the structure, which DFT may not use (5 atoms): 28 s on 4 vCPUs (Intel Xeon).", "r²SCAN+rVV10 single point, 6 runs (5 atoms): from 7 s (288 k-points, light settings) to 14 s (300 k-points, spin-polarised, light settings) on 4 vCPUs (Intel Xeon), summing to 63 s.", "r²SCAN+rVV10 single point, 8 runs: from 4 s (10 atoms, 150 k-points, spin-polarised, light settings) to 12 s (5 atoms, 720 k-points) on 16 vCPUs, summing to 63 s.", "r²SCAN+rVV10 relaxation, 2 runs (5 atoms, 288 k-points): 11 s (spin-polarised, 6 steps) and 16 s (5 steps) on 16 vCPUs.", "r²SCAN+rVV10 single point, 19 runs (spin-polarised): from 6 s (10 atoms, 60 k-points, light settings) to 3.5 min (10 atoms, 400 k-points) on 4 vCPUs (Intel Xeon), summing to 14 min.", "r²SCAN+rVV10 single point, 2 runs (10 atoms, 896 k-points, spin-polarised): 51 to 70 s each on 16 vCPUs (Intel Xeon).", "r²SCAN+rVV10 relaxation (10 atoms, 168 k-points, spin-polarised, 5 steps): 46 s on 16 vCPUs (Intel Xeon).", "r²SCAN+rVV10 single point with band energies, 2 runs (10 atoms, 360 k-points, spin-polarised): 29 s (bands at 75 k-points) and 2.9 min (bands at 285 k-points) on 16 vCPUs (Intel Xeon).", "r²SCAN+rVV10 single point with band energies, 2 runs (10 atoms, 360 k-points, spin-polarised): 2.4 min (bands at 45 k-points) and 2.6 min (bands at 15 k-points) on 4 vCPUs (Intel Xeon).", "Together these used 3.4 vCPU-hours."]}}